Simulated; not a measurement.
{"material": "amorphous SiO₂/largely crystalline HfO₂ with an oxide layer of 50% Ag and 50% V", "family": "dipole layers between amorphous silica and largely crystalline hafnia", "design": {"dopant": "Ag", "codopant": "V", "share": 50}, "added_cations_1e14_per_cm2": {"Ag": 3.63, "V": 3.63}, "method": "Learned potentials made this structure. NEP89 quenched the two films, and PET-MAD relaxed them, and then, with every mass set to 25 u, melted the middle of the stack at 5000 K, held it at 3200 K for 4.5 ps, cooled it to 1400 K in 9 ps and then to 100 K, and relaxed it. r²SCAN at 500 eV (PAW, Γ point, dipole correction) then relaxed it for up to 12 steps, towards 0.12 eV/Å. Atoms tagged 0 stayed where the potentials put them, and those tagged 2 moved as one body. The undoped stacks' and crystalline oxides' values were calculated beforehand in the DFT code, with the same PAW files. A threshold shift is the vacuum step of a blank, which is the same stack with a layer of HfO₂, less this stack's.", "check_against_measurements": "This method missed its check: for six elements, differences between mean shifts were 0.32 V off, where 0.25 was allowed and predicting no change gives 0.44. That supports a large change's direction, and not its size. The other quantities are unchecked. No measured shift was compared for Ag. No measured shift was compared for V.", "limits": "There is no silicon channel, gate metal or fixed charge, and the layer was put at the interface by hand. The potentials have no explicit long-range electrostatics. PET-MAD's energies favour large dipoles more than r²SCAN's do, so it probably exaggerates differences between layers. The slab's free faces can set its gap. The melt's height is fixed by an assumed volume for each oxide, which the added thickness mostly repeats.", "note": "This is one small glass. Its step scatters from glass to glass by 0.6 to 1.2 V, depending on the layer, so only the mean of many is a prediction. A state's shares are as the DFT code divides it among the atoms, and another division would give other shares.", "zero_of_the_shifts": "The blank only adds HfO₂ to HfO₂, which should shift nothing, yet its vacuum step lies 0.26 ± 0.05 V from that of the stack with no layer, for an unknown cause. So the zero of these shifts is unsure by about that much, and those from the blank were mostly more negative than the measured ones.", "threshold_shift_of_all_cells_V": {"mean": -0.588, "standard_error": 0.077, "cells": 123, "mean_from_the_stack_with_no_layer": -0.32}, "left_out_of_the_mean_because": "the gap was under 0.2 eV", "r2SCAN": {"vacuum_step_hafnia_less_silica_eV": -2.241, "slab_gap_eV": 0.084, "highest_filled_state_shares": {"O": 0.39, "Si": 0.02, "Hf": 0.01, "V": 0.02, "Ag": 0.56}, "lowest_empty_state_shares": {"O": 0.24, "Si": 0.0, "Hf": 0.03, "V": 0.7, "Ag": 0.03}, "threshold_shift_V": 1.325, "largest_force_left_eV_per_angstrom": 0.082, "dopants": {"Ag": {"effective_coordination_number": 3.4, "oxygen_bond_angstrom": 2.303, "share_of_its_oxygens_on_Si": 0.33, "share_of_its_oxygens_on_Hf": 0.58}, "V": {"effective_coordination_number": 4.24, "oxygen_bond_angstrom": 1.761, "share_of_its_oxygens_on_Si": 0.21, "share_of_its_oxygens_on_Hf": 0.63}}, "Si_O_Si_bridges": 44, "oxygens_on_one_Si": 8, "O_O_bonds": 0}, "structure_from_the_learned_potentials": {"cell_angstrom": [10.5, 10.5, 30.0], "elements": "O O O O O O O O O O Si O O Si O Si O Si Si Si O O Si O Si Si O O O O O O O O O Si Si Si Si O O O O Si Si Si Si O O O O O O Si O Si Si Si O Si Si O O O Si O O O O O O O O O Hf O O Hf O O O O Hf Hf O Hf Hf O O O O O O O Hf Hf Hf O O O Hf O O O O Hf O O O O O Hf Hf O O O O Hf O O O Hf Hf O O Hf Hf O O O Hf O Hf O O Hf Hf O Hf O Hf O O O V O O Ag V O O Ag O Ag V O V O O O O O O Ag", "tags": "11111101011001100110110011000111111010000000110010101101010001010100000021221212222211112112111112211221111222121222221121212211222221111121221111111111111111111111", "positions_angstrom": [[8.473, 9.455, 15.46], [2.728, 6.751, 12.997], [9.202, 9.802, 11.067], [1.078, 0.529, 10.615], [9.619, 4.993, 11.66], [0.001, 4.404, 14.066], [4.453, 9.65, 7.224], [8.563, 2.924, 13.246], [8.537, 1.467, 6.775], [8.56, 7.214, 10.949], [3.922, 5.762, 12.614], [7.376, 3.233, 5.462], [0.946, 4.693, 7.464], [3.13, 2.694, 13.204], [5.823, 0.064, 11.002], [6.876, 3.673, 9.386], [5.668, 2.308, 6.987], [5.28, 0.59, 14.057], [1.36, 2.134, 10.818], [7.638, 4.477, 6.503], [7.45, 4.789, 10.385], [6.968, 2.125, 9.888], [7.037, 1.801, 6.247], [3.736, 7.984, 9.283], [9.896, 3.786, 12.722], [10.297, 10.255, 9.993], [4.227, 7.091, 6.876], [0.634, 2.072, 7.055], [2.06, 8.692, 7.357], [9.656, 8.339, 13.208], [2.082, 2.399, 14.436], [4.202, 5.813, 10.981], [6.808, 0.98, 13.688], [0.214, 2.742, 11.778], [9.8, 2.953, 20.149], [10.15, 5.696, 7.488], [8.698, 8.507, 11.896], [1.544, 3.213, 7.793], [5.978, 0.838, 9.634], [6.539, 0.26, 5.87], [0.088, 8.867, 9.19], [5.784, 6.479, 8.853], [7.687, 3.846, 8.001], [4.573, 2.698, 8.113], [5.841, 9.274, 11.96], [4.785, 7.0, 10.052], [0.469, 8.68, 7.608], [9.09, 5.178, 6.362], [5.468, 7.979, 11.123], [5.279, 3.87, 9.028], [4.896, 9.72, 13.207], [10.352, 9.984, 6.832], [2.695, 2.195, 11.72], [8.272, 1.542, 14.019], [9.738, 0.863, 8.962], [9.714, 9.526, 14.312], [5.798, 6.813, 7.245], [8.816, 5.687, 10.462], [4.536, 1.378, 9.069], [9.944, 0.983, 7.362], [3.575, 8.362, 7.694], [5.701, 7.844, 15.922], [6.461, 5.6, 6.416], [3.49, 4.251, 13.042], [6.073, 9.755, 7.087], [5.043, 0.223, 15.592], [9.519, 5.755, 8.981], [6.605, 8.215, 6.935], [3.15, 3.108, 7.452], [6.627, 10.364, 8.503], [1.504, 2.949, 9.381], [10.481, 7.232, 7.09], [4.776, 1.39, 22.72], [0.397, 2.082, 17.085], [1.273, 8.111, 24.11], [1.271, 9.365, 22.527], [4.166, 7.861, 18.652], [6.522, 5.526, 23.01], [1.377, 10.419, 18.721], [1.276, 6.639, 22.722], [6.522, 4.151, 24.48], [8.27, 9.367, 22.527], [10.023, 5.528, 23.01], [4.775, 2.859, 24.112], [6.423, 8.129, 20.608], [10.259, 1.389, 18.91], [0.974, 8.998, 17.028], [10.064, 7.977, 20.586], [8.273, 6.642, 22.72], [6.537, 5.323, 20.925], [8.281, 1.433, 18.419], [1.276, 4.113, 22.53], [9.743, 10.164, 17.574], [6.761, 0.188, 20.718], [1.106, 4.142, 20.442], [1.202, 9.179, 20.433], [3.052, 1.16, 18.999], [3.025, 1.712, 24.538], [3.023, 4.152, 24.488], [10.041, 5.386, 20.907], [8.292, 4.316, 20.291], [10.018, 1.713, 24.537], [3.025, 6.963, 24.538], [1.474, 5.547, 19.019], [1.887, 4.21, 16.519], [6.394, 1.247, 19.135], [4.523, 2.3, 19.744], [6.522, 9.403, 24.485], [8.274, 1.394, 22.711], [4.773, 6.641, 22.718], [3.006, 10.378, 20.824], [10.021, 0.277, 23.011], [4.955, 4.2, 20.365], [6.522, 6.96, 24.537], [10.023, 6.962, 24.536], [4.779, 9.366, 22.525], [4.77, 4.114, 22.529], [3.023, 0.277, 23.01], [4.333, 5.457, 18.916], [1.64, 2.387, 19.662], [1.272, 1.389, 22.727], [4.66, 8.912, 20.395], [4.775, 8.111, 24.11], [2.898, 9.078, 16.508], [3.023, 9.404, 24.479], [8.273, 2.861, 24.106], [4.812, 9.26, 16.9], [4.723, 10.356, 18.803], [8.273, 4.119, 22.524], [6.528, 1.71, 24.535], [8.272, 8.111, 24.111], [10.022, 4.154, 24.481], [6.525, 0.274, 23.009], [3.016, 5.005, 20.901], [8.364, 7.957, 18.745], [10.017, 6.762, 18.809], [8.225, 8.964, 20.414], [10.026, 0.038, 20.64], [1.273, 2.862, 24.114], [1.544, 7.927, 18.842], [3.024, 5.524, 23.015], [10.018, 9.404, 24.482], [6.79, 10.218, 17.534], [8.745, 5.229, 18.621], [1.81, 2.642, 16.214], [5.311, 6.094, 13.454], [10.472, 7.313, 16.957], [6.633, 6.464, 18.039], [8.271, 0.118, 16.74], [0.592, 9.499, 15.107], [3.041, 7.616, 20.817], [8.831, 5.035, 15.287], [4.127, 5.638, 15.873], [2.836, 8.376, 14.355], [5.505, 6.186, 15.245], [9.428, 0.469, 13.624], [3.002, 6.565, 19.36], [7.293, 8.931, 12.55], [6.821, 5.339, 15.91], [4.447, 1.859, 13.575], [3.088, 1.824, 17.134], [8.285, 1.553, 15.702], [6.746, 3.158, 19.698], [1.735, 5.7, 14.77]]}, "structure_after_r2SCAN": {"cell_angstrom": [10.5, 10.5, 30.0], "elements": "O O O O O O O O O O Si O O Si O Si O Si Si Si O O Si O Si Si O O O O O O O O O Si Si Si Si O O O O Si Si Si Si O O O O O O Si O Si Si Si O Si Si O O O Si O O O O O O O O O Hf O O Hf O O O O Hf Hf O Hf Hf O O O O O O O Hf Hf Hf O O O Hf O O O O Hf O O O O O Hf Hf O O O O Hf O O O Hf Hf O O Hf Hf O O O Hf O Hf O O Hf Hf O Hf O Hf O O O V O O Ag V O O Ag O Ag V O V O O O O O O Ag", "tags": "11111101011001100110110011000111111010000000110010101101010001010100000021221212222211112112111112211221111222121222221121212211222221111121221111111111111111111111", "positions_angstrom": [[8.96, 9.491, 15.315], [2.686, 6.709, 12.881], [9.142, 9.81, 10.998], [1.062, 0.524, 10.64], [9.748, 5.015, 11.594], [0.1, 4.468, 14.056], [4.453, 9.65, 7.224], [8.754, 2.954, 13.088], [8.537, 1.467, 6.775], [8.563, 7.189, 10.932], [3.896, 5.735, 12.531], [7.376, 3.233, 5.462], [0.946, 4.693, 7.464], [3.326, 2.632, 13.005], [5.872, 0.035, 10.992], [6.876, 3.673, 9.386], [5.668, 2.308, 6.987], [5.587, 0.709, 13.968], [1.484, 2.104, 10.79], [7.638, 4.477, 6.503], [7.486, 4.761, 10.404], [6.964, 2.126, 9.888], [7.037, 1.801, 6.247], [3.736, 7.984, 9.283], [10.082, 3.858, 12.677], [10.293, 10.258, 9.982], [4.227, 7.091, 6.876], [0.634, 2.072, 7.055], [2.06, 8.692, 7.357], [9.864, 8.362, 13.041], [2.245, 2.287, 14.187], [4.211, 5.799, 10.917], [7.083, 1.0, 13.43], [0.516, 2.84, 11.837], [10.401, 3.109, 19.866], [10.15, 5.696, 7.488], [8.754, 8.491, 11.842], [1.544, 3.213, 7.793], [5.978, 0.838, 9.634], [6.539, 0.26, 5.87], [0.088, 8.867, 9.19], [5.784, 6.479, 8.853], [7.687, 3.846, 8.001], [4.573, 2.698, 8.113], [5.927, 9.263, 11.963], [4.795, 7.016, 10.045], [0.469, 8.68, 7.608], [9.09, 5.178, 6.362], [5.45, 7.978, 11.162], [5.279, 3.87, 9.028], [5.065, 9.798, 13.25], [10.352, 9.984, 6.832], [2.918, 2.058, 11.547], [8.536, 1.545, 13.811], [9.738, 0.863, 8.962], [10.084, 9.588, 14.077], [5.798, 6.813, 7.245], [8.844, 5.668, 10.452], [4.536, 1.378, 9.069], [9.944, 0.983, 7.362], [3.575, 8.362, 7.694], [6.266, 8.015, 15.455], [6.461, 5.6, 6.416], [3.532, 4.206, 12.894], [6.073, 9.755, 7.087], [5.618, 0.472, 15.549], [9.519, 5.755, 8.981], [6.605, 8.215, 6.935], [3.15, 3.108, 7.452], [6.627, 10.364, 8.503], [1.504, 2.949, 9.381], [10.481, 7.232, 7.09], [5.399, 1.565, 22.344], [0.776, 2.327, 16.849], [1.897, 8.286, 23.733], [1.894, 9.54, 22.15], [4.837, 8.073, 18.321], [7.145, 5.701, 22.633], [1.975, 10.578, 18.363], [1.899, 6.814, 22.346], [7.145, 4.326, 24.103], [8.893, 9.542, 22.15], [10.646, 5.703, 22.633], [5.398, 3.034, 23.735], [7.058, 8.323, 20.28], [10.816, 1.53, 18.637], [1.549, 9.167, 16.672], [10.687, 8.169, 20.175], [8.896, 6.817, 22.343], [7.165, 5.514, 20.542], [8.821, 1.529, 18.141], [1.9, 4.288, 22.153], [10.309, 10.25, 17.36], [7.249, 0.358, 20.393], [1.718, 4.293, 20.078], [1.86, 9.333, 20.061], [3.622, 1.362, 18.564], [3.648, 1.887, 24.161], [3.646, 4.328, 24.112], [10.662, 5.574, 20.524], [8.909, 4.471, 19.921], [10.642, 1.888, 24.16], [3.648, 7.138, 24.161], [2.114, 5.669, 18.643], [2.322, 4.396, 16.008], [6.922, 1.418, 18.806], [5.093, 2.552, 19.258], [7.146, 9.578, 24.109], [8.897, 1.57, 22.335], [5.396, 6.816, 22.342], [3.618, 10.572, 20.47], [10.644, 0.452, 22.634], [5.584, 4.384, 20.003], [7.145, 7.135, 24.16], [10.646, 7.138, 24.159], [5.402, 9.541, 22.148], [5.394, 4.289, 22.152], [3.646, 0.452, 22.633], [4.96, 5.652, 18.574], [2.221, 2.522, 19.364], [1.895, 1.564, 22.35], [5.306, 9.136, 20.036], [5.398, 8.286, 23.733], [3.449, 9.314, 16.155], [3.647, 9.579, 24.102], [8.896, 3.036, 23.729], [5.347, 9.306, 16.61], [5.26, 10.57, 18.441], [8.896, 4.294, 22.147], [7.151, 1.885, 24.158], [8.896, 8.286, 23.734], [10.645, 4.329, 24.105], [7.149, 0.449, 22.633], [3.629, 5.22, 20.532], [8.937, 7.972, 18.435], [10.646, 6.871, 18.462], [8.839, 9.138, 20.008], [10.655, 0.205, 20.345], [1.896, 3.038, 23.738], [2.186, 8.068, 18.47], [3.647, 5.7, 22.638], [10.641, 9.579, 24.106], [7.391, 10.14, 17.432], [9.429, 5.296, 18.227], [2.148, 2.818, 15.884], [5.273, 6.079, 13.394], [11.078, 7.44, 16.606], [7.296, 6.618, 17.62], [8.776, 0.172, 16.572], [1.018, 9.618, 14.774], [3.663, 7.813, 20.452], [8.813, 4.968, 15.148], [4.276, 6.312, 15.957], [3.178, 8.422, 14.046], [5.651, 6.369, 15.117], [9.716, 0.51, 13.393], [3.619, 6.715, 19.007], [7.366, 8.863, 12.559], [6.816, 5.305, 15.805], [4.7, 1.938, 13.473], [3.49, 2.056, 16.744], [8.602, 1.565, 15.484], [7.356, 3.276, 19.466], [1.44, 6.238, 14.726]]}, "run_times": ["melt and quench of 2 cells with the learned potential PET-MAD, 64 runs (164 atoms): 2,254 to 5,257 s each on 4 vCPUs (AMD EPYC, Intel Xeon).", "r²SCAN relaxation, 126 runs (164 atoms): 85 to 1,202 s each on 16 vCPUs (AMD EPYC, Intel Xeon).", "HSE06 single point, 4 runs (164 atoms): 884 to 1,703 s each on 16 vCPUs (Intel Xeon)."]}